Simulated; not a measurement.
{"formula": "CaAu2Ga6", "space_group": "P4/mmm", "property": "relaxed structure and formation energy", "method": {"name": "r²SCAN", "program": "dft", "known_error": "On alloys and other crystals with few anions or none in our tests, it missed measured formation enthalpies by 0.05 eV per atom and volumes by 1.5% on average. Its competing phases and elements may have used any of our builds. Put on one zero, their energies agreed within 0.13 meV per atom in nine of ten, but about one magnetic run in fifty ended in another state."}, "notes": ["A learned potential took the relaxation's first steps, and DFT finished it. No distortion of lower symmetry was looked for, except any that an order of spins or orbitals brings, so the crystal may be unstable against one.", "The values with spin–orbit coupling rest on a further run, with no atom moved. All the others leave it out.", "The hull is built from a list of measured and predicted phases of these elements, in the same method. Most of those were relaxed by a learned potential and then loosely by DFT, which in a few left the potential's cell as it was.", "In our tests the cohesive energies of 22 transition metals missed by 0.4 eV per atom on average, and a compound carries its elements' errors in proportion.", "The states at the Fermi level are averaged over about 0.1 eV.", "A label such as Ga1 counts that element's sites, in the structure's order.", "The formation energy is relative to fcc Ca, fcc Au and α-Ga.", "Our list of phases has no other structure of this formula, so none was compared."], "values": {"formation_energy_eV_per_atom": -0.235, "energy_above_hull_meV_per_atom": 153, "cohesive_energy_eV_per_atom": 3.12, "band_gap_eV": 0.0, "states_at_fermi_level_per_eV_per_atom": 0.41, "unenhanced_sommerfeld_coefficient_mJ_per_K2_per_mol_of_atoms": 0.96, "density_g_per_cm3": 8.22, "volume_Å3_per_atom": 19.12, "magnetic_order": "none", "formation_energy_with_spin_orbit_eV_per_atom": -0.243, "band_gap_with_spin_orbit_eV": 0.0, "states_at_fermi_level_with_spin_orbit_per_eV_per_atom": 0.38, "dimensions_of_bonding": 3, "is_polar": false, "nearest_neighbours_Å": {"Au–Ga": 2.67, "Ga–Ga": 2.88, "Ca–Au": 3.18}, "neighbours": {"Ca": "8 Au at 3.18 Å and 8 Ga at 3.70 Å", "Au": "4 Ga at 2.67 Å, 1 Au at 2.71 Å and 4 Ca at 3.18 Å", "Ga1": "12 Ga (4 at 2.88 and 8 at 2.93 Å) [cuboctahedron]", "Ga2": "12 Ga (4 at 2.88 and 8 at 2.93 Å) [cuboctahedron]", "Ga3": "2 Au at 2.67 Å, 8 Ga (4 at 2.88 and 4 at 2.93 Å) and 2 Ca at 3.70 Å"}, "lowest_mixture_of_other_formulas": [{"formula": "AuGa2", "space_group": "Fm-3m", "share_of_atoms": 0.444, "formation_energy_eV_per_atom": -0.225, "structure_is_from": "the Materials Project"}, {"formula": "Ca2AuGa7", "space_group": "P4mm", "share_of_atoms": 0.37, "formation_energy_eV_per_atom": -0.498, "structure_is_from": "the Materials Project"}, {"formula": "CaAuGa3", "space_group": "Cmcm", "share_of_atoms": 0.185, "formation_energy_eV_per_atom": -0.56, "structure_is_by_analogy": true}], "energy_above_that_mixture_meV_per_atom": 153}, "structure": {"cell": {"a": 4.071, "c": 10.384}, "sites": [["Ca", "1a", 0, 0, 0], ["Au", "2h", 0.5, 0.5, 0.1306], ["Ga", "1b", 0, 0, 0.5], ["Ga", "1d", 0.5, 0.5, 0.5], ["Ga", "4i", 0, 0.5, 0.2973]], "relaxed_in": "r²SCAN", "before_relaxation": {"source": "a calculated one from the Alexandria database", "space_group": "P4/mmm", "cell": {"a": 4.185, "c": 10.328}, "sites": [["Ca", "1a", 0, 0, 0], ["Au", "2h", 0.5, 0.5, 0.1324], ["Ga", "1b", 0, 0, 0.5], ["Ga", "1d", 0.5, 0.5, 0.5], ["Ga", "4i", 0, 0.5, 0.2987]]}}, "notes_on_the_results": {"notes": ["No moments survive from a start with parallel spins."]}, "run_times": {"relaxation_and_ground_state": ["The learned potential PET-MAD, first guess at the structure, which DFT may not use (9 atoms): 11 s on 4 vCPUs (Intel Xeon).", "r²SCAN single point, 3 runs (9 atoms): from 12 s (196 k-points, light settings) to 24 s (196 k-points, spin-polarised, light settings) on 4 vCPUs (Intel Xeon), summing to 50 s.", "r²SCAN relaxation (9 atoms, 256 k-points, 6 steps): 40 s on 4 vCPUs (Intel Xeon).", "r²SCAN relaxation (9 atoms, 486 k-points, 5 steps): 14 s on 16 vCPUs (Intel Xeon).", "r²SCAN single point with band energies (9 atoms, 256 k-points, bands at 126 k-points): 7 s on 16 vCPUs (AMD EPYC).", "r²SCAN single point with density of states (9 atoms, 147 k-points, 1,176-point k-mesh for the density of states): 23 s on 4 vCPUs (Intel Xeon).", "r²SCAN+SOC single point with density of states (9 atoms, 147 k-points, 1,176-point k-mesh for the density of states): 16 s on 16 vCPUs (AMD EPYC).", "Together these used 18 vCPU-minutes."]}}